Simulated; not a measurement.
{"formula": "AsO2", "space_group": "Pnma", "property": "point defect", "of": {"defect": "interstitial H"}, "method": {"name": "HSE06 supercell at one k-point, with the atoms held where r²SCAN+rVV10 left them after a search in PBEsol, and corrected for its size", "program": "VASP 6.6.1, with our DFT code for the band gap and the permittivities, and pydefect 0.10.1 for the correction", "known_error": "This sort of defect wasn't checked systematically, but donors' levels deeper than 0.1 eV were 0.3 eV from measured ones on average, and anion vacancies' 0.5 eV."}, "notes": ["Charges from +1 to −1 were calculated, in a supercell of 96 atoms whose images lie 11.1 Å apart. There, at one mean-value k-point, away from Γ, VASP relaxed 13 defect structures with PBEsol, and then, with r²SCAN+rVV10, the best at each charge that the defect held. A relaxation stops, often at its first step in the second functional, once it is predicted to gain under 4 meV more in the first or 8 meV in the second, and that gain is counted. One that runs out of steps may have up to 50 meV left. The size correction (after Kumagai and Oba) uses a static permittivity of 5.6 to 14.2 by axis.", "Only its likeliest places were calculated, so a lower one may have been missed. Only the nearest neighbours are listed, so longer bonds may be left out.", "The remaining notes are on the crystal's structure and ground state.", "The gap in r²SCAN+rVV10 is typically 20 to 30% too narrow, by our tests."], "caution": "Some of these results are doubtful; see the notes after them.", "values": {"host_band_gap_eV": 5.53, "stable_charges": [1, -1], "transition_levels": [{"charges": "+1/-1", "above_valence_band_eV": 3.07, "below_conduction_band_eV": 2.46}]}, "structure": {"cell": {"a": 8.458, "b": 5.242, "c": 7.251}, "sites": [["As", "4c", 0.0722, 0.25, 0.1731], ["As", "4c", 0.2665, 0.25, 0.8044], ["O", "4c", 0.2495, 0.25, 0.0555], ["O", "4c", 0.4069, 0.25, 0.4434], ["O", "8d", 0.0846, 0.5045, 0.321]], "relaxed_in": "r²SCAN+rVV10", "starting_structure": "a measured one from the Crystallography Open Database"}, "ground_state": {"method": "r²SCAN+rVV10", "program": "our DFT code", "energy_above_hull_meV_per_atom": 0, "magnetic_order": "none"}, "notes_on_the_results": {"notes": ["VASP then ran HSE06 on four of the defect's structures and on the perfect cell, with the atoms held. Those are the states that were stable in r²SCAN or might become so, and the hybrid hasn't tested any other charge. The valence-band top is the perfect cell's highest level, moved by r²SCAN's step from its k-point to the true top, and the gap of 5.5 eV is HSE06's by our DFT code.", "As the Fermi level rises through the gap, the defect's charge goes from +1 to −1. (+1/−1) lies 3.07 eV above the valence-band top and 2.46 eV below the conduction-band bottom. It takes more than one electron at once (negative U), and there the charge 0 lies 0.71 eV higher.", "Counting from the valence-band top, the study from r²SCAN+rVV10's energies, in the same gap, has (+1/−1) at 2.96 eV.", "At a charge of +1, it has 1 O at 1.04 Å, and one O atom has moved 0.8 Å towards it. At a charge of −1, it has 1 O at 0.98 Å, and one O atom has moved 1.3 Å towards it.", "In r²SCAN+rVV10 the lowest state at a charge of −1 came from the proton's own structure, and lies 1.39 eV below the best from the other starting structures. From +1 to that state the H stays bonded to O, and one As–O bond lengthens from 1.71 to 2.84 Å.", "HSE06 often makes so wide a gap too narrow, by a few tenths of an eV or, in the widest, by over 2 eV, so levels may lie further from one edge or both than is given, and one just inside the true gap may be missed.", "The remaining notes are on the crystal's structure and ground state.", "Only estimates put some other structures of this formula higher, so one may still be lower. They rest partly on a stored DFT result in ABINIT's r²SCAN, shifted by a fit to the scale of our DFT code's r²SCAN+rVV10, and partly on structures that a learned potential relaxed, and DFT didn't."]}, "run_times": {"this_property": ["Our DFT code, r²SCAN single point, 2 runs (24 atoms): 12 s (36 k-points) and 29 s (120 k-points) on 4 vCPUs (AMD EPYC).", "Our DFT code, r²SCAN single point with band energies, 3 runs (24 atoms, 36 k-points): from 8 s (bands at 27 k-points) to 12 s (bands at 66 k-points) on 16 vCPUs (AMD EPYC), summing to 31 s.", "Our DFT code, r²SCAN single point with band energies (24 atoms, 64 k-points, bands at 4 k-points): 18 s on 4 vCPUs (AMD EPYC).", "Our DFT code, HSE06 single point with band energies (24 atoms, 24 k-points, bands at 4 k-points): 97 s on 16 vCPUs (AMD EPYC).", "Our DFT code, r²SCAN DFPT Γ-point phonons, permittivity and Born charges with their ground state (24 atoms, 36 k-points, further k-points of its own for the field's response): 63 s on 16 vCPUs (AMD EPYC).", "pydefect, finite-size charge corrections, 17 runs: 2 to 5 s each on 4 vCPUs (AMD EPYC), summing to 49 s.", "Its runs, timed or not, include those on the perfect crystal, and the semilocal search for the defect's structures."]}}